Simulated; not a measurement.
{"formula": "FeSi2", "space_group": "Cmce", "property": "relaxed structure and ground state", "method": {"name": "LAK", "program": "VASP 6.6.1", "in_general": "The crystal is relaxed with density functional theory in VASP, a plane-wave PAW code, using LAK, a meta-GGA functional, with spin. DFT starts from a learned potential's guess (PET-MAD or PET-OMat) where that lies near the starting structure, and from the starting structure too where the guess goes far. A few collinear magnetic orders are tried wherever a moment survives, and the relaxation keeps the starting symmetry unless such an order lowers it. All this is at 0 K, for perfectly ordered crystals, without zero-point energy, spin–orbit coupling, a Hubbard U or long-range dispersion forces. VASP gives the energies, forces and stresses, and our own optimiser moves the atoms and the cell, with the stress corrected for the finite cutoff."}, "values": {"volume_Å3_per_atom": 12.37, "density_g_per_cm3": 5.01, "formation_energy_eV_per_atom": 0.0, "band_gap_eV": 1.23, "least_direct_gap_eV": 1.3, "magnetic_order": "none"}, "structure": {"cell": {"a": 9.836, "b": 7.733, "c": 7.804}, "sites": [["Fe", "8d", 0.2158, 0, 0], ["Fe", "8f", 0, 0.1918, 0.185], ["Si", "16g", 0.127, 0.0459, 0.7264], ["Si", "16g", 0.1283, 0.2256, 0.4484]], "relaxed_in": "LAK", "starting_structure": "a measured one from the Crystallography Open Database", "before_relaxation": {"space_group": "Cmce", "cell": {"a": 9.863, "b": 7.791, "c": 7.833}, "sites": [["Fe", "8d", 0.2146, 0, 0], ["Fe", "8f", 0, 0.1914, 0.1851], ["Si", "16g", 0.1273, 0.045, 0.7261], ["Si", "16g", 0.1282, 0.2254, 0.4488]]}}, "measured": ["Measured at an unlisted temperature: a = 9.863 Å, b = 7.791 Å and c = 7.833 Å (Dusausoy et al., Acta Crystallographica B 27, 1209, 1971; COD 2106045). The relaxed volume is 1.4% smaller. In the measured cell, the relaxed fractional coordinates put every atom within 0.02 Å of its measured place."], "notes_on_the_results": {"notes": ["Relaxed FeSi₂: space group Cmce, 24 atoms in the primitive cell, 12.37 Å³ per atom, 5.01 g/cm³", "Neighbours: Fe1 has 8 Si (4 at 2.33, 2 at 2.36 and 2 at 2.37 Å) and 2 Fe at 2.96 Å. Fe2 has 8 Si (4 at 2.33, 2 at 2.40 and 2 at 2.43 Å) and 2 Fe at 2.96 Å. Si1 has 4 Fe (2 at 2.33, 1 at 2.37 and 1 at 2.40 Å) and 5 Si at 2.45 to 2.58 Å. Si2 has 4 Fe (2 at 2.33, 1 at 2.36 and 1 at 2.43 Å) and 5 Si at 2.47 to 2.58 Å.", "Formation energy: 0.000 eV per atom, from ferromagnetic bcc Fe (space group Im-3m) and Si (space group Fd-3m).", "Magnetism: no moments survive from a start with parallel spins.", "Band gap (LAK): 1.23 eV, indirect, from the zone-boundary point k = (1, 0, 0) to a point near k = (0.34, 0, 0.35). The least direct gap is 1.30 eV, at the zone-boundary point k = (1, 0, 0). Here k is in the reciprocal axes of the conventional cell."]}, "run_times": {"this_calculation": ["VASP, LAK single point (24 atoms, 16 k-points, spin-polarised, light settings): 7.3 min on 4 vCPUs (AMD EPYC).", "VASP, LAK single point (24 atoms, 60 k-points): 4.9 min on 16 vCPUs (AMD EPYC).", "The learned potential PET-OMat, finite-difference Hessian to precondition DFT's relaxation (24 atoms): 10 s on 4 vCPUs (AMD EPYC).", "VASP, LAK relaxation (24 atoms, 16 k-points, 5 steps): 11 min on 16 vCPUs (AMD EPYC).", "VASP, LAK single point with band energies (24 atoms, 36 k-points, bands at 97 k-points): 21 min on 16 vCPUs (AMD EPYC).", "Together these used 10 vCPU-hours."]}}